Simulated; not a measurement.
{"formula": "LiAlTe2", "space_group": "I-42d", "property": "doping limits", "method": {"name": "r²SCAN+rVV10 supercells of the charged native defects, at one k-point, corrected for their size, and set against HSE06's band edges", "program": "VASP 6.6.1, with our DFT code for the band edges and the permittivity, and pydefect 0.10.1 for the correction", "known_error": "Where two crystals' limits differed by 0.75 eV or more, the one with the lower value had reached the higher measured carrier density in 26 of 26 p-type pairs, mostly against three oxides, and 36 of 47 n-type ones, and in wide gaps the limits can be too hopeful by 0.7 eV or more."}, "notes": ["The limits are from vacancies of Li, Al and Te; interstitial Li, Al and Te; the antisites Te on Li, Te on Al, Li on Te, Al on Te, Al on Li and Li on Al. Net charges are in brackets, with any spin. With its electrons paired, each is taken at its usual charges, or, if it has none, at growing charges of both signs, up to one that is too great for it, and beyond 4 only as far as its ions' full charges lead. Unpaired electrons are tried where one of those states has a level for them. A listed state needn't be the defect's stable one anywhere in the gap, and at a high charge may include carriers that the host traps beside it. The supercell has 48 atoms, and its images lie 11.6 Å apart. There, at one mean-value k-point, away from Γ, VASP relaxed 60 defect structures with PBEsol, and then, with r²SCAN+rVV10, each defect's best at each charge that it held. A relaxation stops, often at its first step in the second functional, once it is predicted to gain under 4 meV more in the first or 8 meV in the second, and that gain is counted. One that runs out of steps may have up to 50 meV left. The size correction (after Kumagai and Oba) uses a static permittivity of 7.4 to 8.0 by axis.", "A limit is the Fermi level at which the first of these native defects costs nothing, and says nothing of whether a dopant dissolves or is shallow.", "The remaining notes are on the crystal's structure and ground state.", "The gap in r²SCAN+rVV10 is typically 20 to 30% too narrow, by our tests.", "With spin–orbit coupling a gap in r²SCAN+rVV10 is usually too narrow, so it needn't be nearer the real one than the gap without."], "values": {"host_band_gap_eV": 3.08, "p_type_limit_above_valence_band_eV": 0.28, "n_type_limit_below_conduction_band_eV": 0.86, "growth_for_these_limits": "the best for each doping"}, "structure": {"cell": {"a": 6.35, "c": 11.766}, "sites": [["Li", "4a", 0, 0, 0], ["Al", "4b", 0, 0, 0.5], ["Te", "8d", 0.2669, 0.25, 0.125]], "relaxed_in": "r²SCAN+rVV10", "starting_structure": "a measured one from the Crystallography Open Database"}, "ground_state": {"method": "r²SCAN+rVV10", "program": "our DFT code", "energy_above_hull_meV_per_atom": 0, "magnetic_order": "none"}, "notes_on_the_results": {"notes": ["Aligned by the mean electrostatic potential, HSE06's valence-band top lies 0.28 eV below r²SCAN+rVV10's, and its conduction-band bottom 0.15 eV above r²SCAN+rVV10's, whose gap is 2.66 eV with the supercell's settings. These values leave out spin–orbit coupling, which narrows the ground state's gap by 0.22 eV. The chemical potentials are bounded by the crystal's competing phases, calculated in our DFT code with r²SCAN+rVV10 at 0 K. Any lower form of its own formula is ignored.", "p-type limit: 0.28 eV, counted from the valence-band top into the gap. With the Fermi level there, interstitial Li (+) and Al on Li (2+) cost nothing. This is in the growth that favours p-type doping most, with chemical potentials, counted from the elements at 0 K, of −1.80 eV for Li, −1.51 eV for Al and 0.00 eV for Te, in equilibrium with elemental Te.", "In that growth, with the Fermi level at the valence-band top, the formation energies, in the order in which the donors would pin it, are −0.28 eV for interstitial Li (+), −0.56 eV for Al on Li (2+), 0.56 eV for Te on Al (3+), 0.55 eV for Te on Li (2+, spin 1/2), 0.91 eV for Te on Li (3+), 1.12 eV for interstitial Al (3+), 0.89 eV for Te on Al (2+, spin 1/2), 1.71 eV for Li on Te (3+), 0.63 eV for Te on Al (+), 1.32 eV for the Te vacancy (2+), 0.68 eV for Te on Li (+), 1.81 eV for interstitial Al (2+, spin 1/2), 3.53 eV for Al on Te (3+), 1.19 eV for Al on Li (+, spin 1/2), 2.40 eV for Li on Te (2+, spin 1/2), 3.80 eV for Al on Te (2+, spin 1/2), 2.72 eV for Li on Te (+), 2.73 eV for the Te vacancy (+, spin 1/2) and 4.20 eV for Al on Te (+). Where a defect costs more at a greater charge, by these energies it never takes that charge with the Fermi level in the gap. For Al on Te (5+) there is only a rough estimate from PBEsol, by which it would pin the Fermi level later. Interstitial Li (+) has 4 Te at 2.71 Å, 3 Li at 2.98 to 3.22 Å and 3 Al at 3.17 to 3.26 Å.", "n-type limit: 0.86 eV, counted from the conduction-band bottom into the gap. With the Fermi level there, the Li vacancy (−) costs nothing. This is in the growth that favours n-type doping most, with chemical potentials, counted from the elements at 0 K, of −1.25 eV for Li, 0.00 eV for Al and −1.03 eV for Te, in equilibrium with elemental Al and solid Li₂Te from the Materials Project.", "In that growth, with the Fermi level at the conduction-band bottom, the formation energies, in the order in which the acceptors would pin it, are −0.86 eV for the Li vacancy (−), −1.33 eV for Li on Al (2−), −0.64 eV for the Al vacancy (3−), 0.43 eV for the Al vacancy (2−, spin 1/2), 1.05 eV for the Te vacancy (2−), 0.64 eV for Li on Al (−, spin 1/2), 1.74 eV for Al on Te (2−, spin 1/2), 2.67 eV for Al on Te (3−), 1.85 eV for interstitial Te (2−), 1.47 eV for the Te vacancy (−, spin 1/2), 1.86 eV for Te on Li (−), 2.11 eV for Al on Te (−), 2.34 eV for Li on Te (−) and 2.63 eV for interstitial Te (−, spin 1/2). Where a defect costs more at a greater charge, by these energies it never takes that charge with the Fermi level in the gap. For Te on Li (3−) there is only a rough estimate from PBEsol, by which it would pin the Fermi level later. Around the Li vacancy (−), its 4 nearest Te (at first 2.75 Å away) move about 0.2 Å inwards.", "HSE06 often falls short in a gap this wide. DD-RSH-CAM, a hybrid whose exact exchange follows the crystal's screening in r²SCAN, puts the band edges 3.5 eV apart, by our DFT code and without spin–orbit coupling. With its edges in place of HSE06's, the same defects would give a p-type limit of 0.51 eV and an n-type limit of 1.09 eV. In our tests on four oxides and nitrides, published n-type limits lay within about 0.2 eV of DD-RSH-CAM's, and three p-type ones between the two hybrids'.", "Interstitial Te (3−), Te on Li (2−), Li on Te (3−) and Li on Te (2−) are left out, since each doesn't hold that charge here, and gives electrons to the conduction band or to distant atoms. Whether a defect holds a charge was tested only in PBEsol or r²SCAN, so a state that is left out might be held with the Fermi level between r²SCAN's band edge and HSE06's. A hole or an electron in a wide orbital that is made of a band's own states is taken to move with that band's edge from r²SCAN to HSE06. The formation energies above include that change, which is 0.28 eV for Te on Al (2+, spin 1/2) and 0.30 eV for Al on Te (3−)."]}, "run_times": {"this_property": ["Our DFT code, r²SCAN single point, 2 runs (8 atoms): 8 s (36 k-points) and 10 s (200 k-points) on 4 vCPUs (AMD EPYC).", "Our DFT code, r²SCAN single point with band energies, 2 runs (8 atoms, 36 k-points): 7 s (bands at 10 k-points) and 14 s (bands at 49 k-points) on 4 vCPUs (AMD EPYC).", "Our DFT code, HSE06 single point with band energies (8 atoms, 75 k-points, bands at 4 k-points): 49 s on 16 vCPUs (AMD EPYC).", "Our DFT code, r²SCAN single point with band energies (8 atoms, 75 k-points, bands at 4 k-points): 7 s on 4 vCPUs (AMD EPYC).", "Our DFT code, r²SCAN DFPT Γ-point phonons, permittivity and Born charges with their ground state (8 atoms, 75 k-points, further k-points of its own for the field's response): 36 s on 16 vCPUs (AMD EPYC).", "pydefect, finite-size charge corrections, 93 runs: 2 to 4 s each on 4 vCPUs, summing to 4.1 min.", "Our DFT code, r²SCAN DFPT permittivity and Born charges with their ground state (8 atoms, 75 k-points, further k-points of its own for the field's response): 39 s on 4 vCPUs (Intel Xeon Platinum 8488C).", "Our DFT code, RPA@r²SCAN dielectric matrix at one q-point with its ground state (8 atoms, 4 k-points, 990 empty bands, 150 eV screening cutoff): 26 s on 16 vCPUs (AMD EPYC).", "Our DFT code, DD-RSH-CAM single point (8 atoms, 75 k-points): 28 s on 16 vCPUs (AMD EPYC).", "Our DFT code, DD-RSH-CAM's screened stand-in single point with band energies (8 atoms, 75 k-points, bands at 4 k-points): 70 s on 16 vCPUs (AMD EPYC).", "Its runs, timed or not, include those on the perfect crystal, and any on an element, but not those behind its hull of competing phases."]}}